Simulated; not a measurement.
{"formula": "RbTlTcCl6", "space_group": "P-31c", "property": "electric field gradients and quadrupole couplings", "method": {"name": "r²SCAN+rVV10", "program": "dft", "known_error": "In our tests on 74 crystals, none a known magnet or with a U, 83 quadrupole couplings lay typically 10% from the measured ones, but small ones can be far off, and in four salts with nearly degenerate d orbitals Fe's Mössbauer splittings were mostly 1.6 to 3 times too large."}, "notes": ["The gradients are for atoms at rest. Vzz is the tensor's principal value of largest size. A coupling is the size of eQVzz/h, for the isotope's tabulated quadrupole moment Q (Stone, IAEA, INDC(NDS)-0833, 2021).", "Spin–orbit coupling is left out, which can move the gradients at and beside Tl. In our tests it moved some heavy elements' by next to nothing, and Bi's in Bi₂Se₃ by over half.", "We haven't compared a gradient at Tl with measurement, so the known error doesn't cover it.", "The gradients are those of the magnetic state, whose order, uneven filling of the orbitals or slight distortion can give a site a gradient or an asymmetry that the structure's symmetry forbids. Where it makes a site's atoms differ, the largest is given. An NQR line leaves out the hyperfine field of that order, which would split it.", "The remaining notes are on the crystal's structure and ground state.", "Without a U, the gap in r²SCAN+rVV10 of a compound with moments on an open d shell can be several times too narrow.", "r²SCAN+rVV10 can choose the wrong magnetic order, or give one to a crystal that really has none."], "structure": {"cell": {"a": 7.716, "c": 10.48}, "sites": [["Rb", "2c", "1/3", "2/3", 0.25], ["Tl", "2b", 0, 0, 0], ["Tc", "2d", "2/3", "1/3", 0.25], ["Cl", "12i", 0.0869, 0.4125, 0.6201]], "relaxed_in": "r²SCAN+rVV10", "starting_structure": "a calculated one from the Alexandria database"}, "values": {"sites": {"Rb": {"Vzz_1e21_V_per_m2": 2.66, "asymmetry": 0.0, "isotope": "87Rb", "quadrupole_coupling_size_MHz": 8.6, "highest_NQR_line_MHz": 4.3}, "Tl": {"Vzz_1e21_V_per_m2": 7.58, "asymmetry": 0.0}, "Tc": {"Vzz_1e21_V_per_m2": 0.29, "asymmetry": 0.0, "isotope": "99Tc", "quadrupole_coupling_size_MHz": 0.907, "highest_NQR_line_MHz": 0.151}, "Cl": {"Vzz_1e21_V_per_m2": 15.4, "asymmetry": 0.15, "Vzz_axis": "towards a neighbouring Tc", "isotope": "35Cl", "quadrupole_coupling_size_MHz": 30.4, "highest_NQR_line_MHz": 15.2}}}, "ground_state": {"method": "r²SCAN+rVV10", "program": "dft", "energy_above_hull_meV_per_atom": 105, "magnetic_order": "antiferromagnetic"}, "notes_on_the_results": {"notes": ["Among the atoms of Cl, Vzz lies along 6 different directions.", "By Löwdin's projections, Cl's p orbital along the axis of Vzz holds 1.63 electrons, and the two across it 1.91 each on average. These counts move charge from anions to cations, so they compare only between sites with like neighbours, and to about 0.03 electron. In our tests such counts followed large changes of a gradient, but not always those of about 10%."]}, "run_times": {"this_property": ["r²SCAN+rVV10 single point with electric field gradients (18 atoms, 81 k-points, spin-polarised): 51 s on 16 vCPUs (Intel Xeon).", "r²SCAN+rVV10 single point (18 atoms, 81 k-points, spin-polarised): 21 s on 16 vCPUs (AMD EPYC).", "Together these used 19 vCPU-minutes."]}}